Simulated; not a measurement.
{"formula": "SrBi2Ta2O9", "space_group": "I4/mmm", "property": "core-level binding energy in X-ray photoemission", "of": {"line": "O 1s"}, "method": {"name": "HSE06 without the valence electrons' spin–orbit coupling, with a core electron taken out of one atom in a supercell of 112 atoms, and the valence electrons relaxed (ΔSCF)", "program": "dft", "known_error": "In our tests without moments, this calculation in HSE06 missed 25 measured lines of B to Ti by 0.45 eV on average, mostly on the low side."}, "notes": ["The hole leaves the supercell charged. The DFT code adds 0.32 eV for its periodic images, with the electrons' permittivity of 5.2 to 5.6 that it gives in r²SCAN.", "Counted from the valence band's top, an energy tells as much of that top as of the atom's charge, and a spectrum that is counted from the Fermi level would lie higher.", "The sites of O are numbered as the structure lists them, and a value without a site is the mean over its atoms.", "The energies are the calculation's own, with no measured line to set their scale. In the supercell, the DFT code's search for a lower state of the electrons was off. Satellites, vibrations and surfaces are left out.", "The remaining notes are on the crystal's structure and ground state.", "A real form can lie above another if it is made at high pressure or temperature. DFT can also misrank two forms, as r²SCAN puts rutile above anatase, and hcp Co above bcc.", "With spin–orbit coupling a gap in r²SCAN is usually too narrow, so it needn't be nearer the real one than the gap without."], "structure": {"cell": {"a": 3.905, "c": 24.673}, "sites": [["Sr", "2a", 0, 0, 0], ["Bi", "4e", 0, 0, 0.2005], ["Ta", "4e", 0, 0, 0.4138], ["O", "2b", 0, 0, 0.5], ["O", "4d", 0, 0.5, 0.25], ["O", "4e", 0, 0, 0.3377], ["O", "8g", 0, 0.5, 0.0774]], "relaxed_in": "r²SCAN", "starting_structure": "a calculated one from the Materials Project"}, "values": {"binding_energy_from_the_valence_band_top_eV": 526.67, "binding_energy_from_the_valence_band_top_by_site_eV": {"O1": 525.89, "O2": 527.14, "O3": 526.18, "O4": 526.88}, "counted_from": "the valence band's top"}, "ground_state": {"method": "r²SCAN", "program": "dft", "energy_above_hull_meV_per_atom": 21, "magnetic_order": "none"}, "notes_on_the_results": {"notes": ["The same calculation in plain r²SCAN gives a mean of 528.07 eV. Part of that difference is the core's own, and alike in all of the element's crystals.", "The remaining notes are on the crystal's structure and ground state.", "The crystal lies 21 meV per atom above another structure of this formula, a measured one (COD 1525918) in space group Cmc2_1.", "Without spin–orbit coupling, a wide gap in r²SCAN of an oxide of Bi is typically within about 10% of the measured edge of absorption."]}, "run_times": {"this_property": ["HSE06 single point (14 atoms, 32 k-points): 39 s on 16 vCPUs (Intel Xeon).", "r²SCAN DFPT permittivity and Born charges with their ground state (14 atoms, 128 k-points, further k-points of its own for the field's response): 11 s on 16 vCPUs (AMD EPYC).", "pydefect, image-charge correction: 2 s on 4 vCPUs (AMD EPYC).", "HSE06 ΔSCF core-level binding energy from a ground state and a spin-polarised core-hole run, 4 runs (112 atoms, 4 k-points): 37 to 56 min each on 32 vCPUs, summing to 3.4 h.", "r²SCAN single point (14 atoms, 32 k-points): 8 s on 4 vCPUs (AMD EPYC).", "r²SCAN ΔSCF core-level binding energy from a ground state and a spin-polarised core-hole run, 4 runs (112 atoms, 4 k-points): 2.2 to 7.3 min each on 16 vCPUs, summing to 15 min.", "Together these used 112 vCPU-hours."]}}